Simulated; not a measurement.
{"material": "amorphous Ga₀.₉Hf₀.₁O₁.₁₃N₀.₂₈ on In₂AsP", "family": "amorphous insulators on silicon, germanium and other cubic channels", "design": {"channel": "In2AsP", "host": "Ga", "guest": "Hf", "share": 0.1, "nitrogen": 0.2}, "what": "one cell of amorphous Ga₀.₉Hf₀.₁O₁.₁₃N₀.₂₈", "formula": "Ga46Hf5N14O58", "method": "Quenched from the melt with the learned potential PET-MAD, which also gave the vibrations, and relaxed with its cell in r²SCAN (our DFT code). The gap with vibrations is from one snapshot, so its difference from the gap at rest is noisy. A gap is at Γ. It passes over one filled level for every 20 anions, and up to as many empty ones that are spread over fewer than ten atoms. The optical permittivity is from r²SCAN in VASP.", "check_against_measurements": {"summary": "This method failed its check, against internal photoemission from one group on 12 channels and photoemission from seven groups on silicon. Between channels, a change in the insulator's conduction edge over the channel's valence edge was 0.68 eV off (root mean square), where 0.5 was allowed and predicting no change gives 0.70. A change of insulator was 0.69 eV off for electrons, against 0.64, and 0.87 for holes, against 0.92. Without silica, both were about twice as far off as predicting no change. Against internal photoemission, the conduction edges of insulators other than silica lay 0.5 eV too low on silicon, on average, and 0.5 eV too high on germanium. Barriers for holes were 0.7 eV too high on average, and Al₂O₃'s and HfO₂'s on silicon 0.9 to 2.3 eV too high. Nine of the alloy channels weren't compared, SiGe among them. The channel's gap, which the barrier for electrons subtracts, is unchecked, as are the density, the permittivity and the bonds.", "properties": {}}, "caveats": ["By our own rule, a cell is partly crystallised if its cations' strongest Bragg peak is over half a perfect crystal's. Glassy ones have 0.15 to 0.4 of it, and some lie between.", "The hybrid's gaps of these glasses can miss those of real films by about 2 eV either way. Silica's is 9.9 eV against a measured 8.9 (Afanas'ev and Stesmans, 2000)."], "quench_ps": 14.4, "partly_crystallised": false, "density_g_cm3": 5.807, "optical_permittivity_zz": 4.022, "gap_ev": {"r2scan": 2.441, "hse06": 3.488, "dielectric_dependent_pbe0": 4.206, "dielectric_dependent_pbe0_with_vibrations": 3.967}, "cations": {"Ga": {"anions_around": 4.304, "median_bond_angstrom": 1.906}, "Hf": {"anions_around": 6.2, "median_bond_angstrom": 2.107}}, "largest_force_left_ev_angstrom": 0.051, "structure_from_learned_potential": {"lattice_angstrom": [[11.452, 0.0, 0.0], [0.0, 11.452, 0.0], [0.0, 0.0, 11.452]], "sites_fractional": [["Hf", 0.9704, 0.228, 0.3491], ["O", 0.7526, 0.0416, 0.1198], ["N", 0.1385, 0.5858, 0.8133], ["O", 0.2081, 0.8883, 0.8566], ["O", 0.8003, 0.5358, 0.4748], ["O", 0.9055, 0.6221, 0.2885], ["O", 0.8298, 0.5955, 0.0883], ["Ga", 0.1093, 0.4201, 0.7933], ["N", 0.6414, 0.462, 0.2118], ["Hf", 0.8725, 0.983, 0.4855], ["O", 0.743, 0.8038, 0.0569], ["N", 0.7006, 0.2287, 0.3304], ["N", 0.338, 0.0748, 0.7809], ["N", 0.2756, 0.4915, 0.5487], ["Ga", 0.8892, 0.7736, 0.3316], ["O", 0.298, 0.2027, 0.1739], ["Ga", 0.6164, 0.8277, 0.4018], ["Ga", 0.3711, 0.8794, 0.0621], ["Hf", 0.9388, 0.0254, 0.1225], ["Ga", 0.0436, 0.8912, 0.8677], ["O", 0.1718, 0.7068, 0.5897], ["Ga", 0.9032, 0.2996, 0.6546], ["Ga", 0.7679, 0.8981, 0.9257], ["Ga", 0.0321, 0.7916, 0.5952], ["Ga", 0.2045, 0.0896, 0.4451], ["Hf", 0.6971, 0.1616, 0.0037], ["Ga", 0.6115, 0.8429, 0.1529], ["O", 0.0596, 0.521, 0.4418], ["O", 0.7474, 0.7664, 0.8342], ["Ga", 0.1731, 0.6426, 0.9736], ["Ga", 0.0726, 0.0826, 0.659], ["Ga", 0.7466, 0.6558, 0.9618], ["O", 0.8812, 0.1668, 0.0007], ["O", 0.0113, 0.0923, 0.4978], ["Ga", 0.6965, 0.0776, 0.274], ["Ga", 0.5476, 0.5767, 0.2909], ["Ga", 0.9391, 0.539, 0.5548], ["O", 0.6627, 0.5876, 0.6934], ["O", 0.6157, 0.7209, 0.2756], ["O", 0.0084, 0.7408, 0.9308], ["Ga", 0.7017, 0.0293, 0.6925], ["O", 0.174, 0.9907, 0.3081], ["Ga", 0.2777, 0.9279, 0.7075], ["N", 0.1774, 0.6932, 0.3173], ["Ga", 0.554, 0.5585, 0.8021], ["O", 0.2006, 0.996, 0.5827], ["Ga", 0.2758, 0.2993, 0.3045], ["N", 0.15, 0.2536, 0.4036], ["O", 0.92, 0.9487, 0.9524], ["N", 0.5881, 0.9557, 0.28], ["Ga", 0.9744, 0.1807, 0.8758], ["Ga", 0.5954, 0.4353, 0.0455], ["O", 0.425, 0.304, 0.626], ["Ga", 0.721, 0.2447, 0.4853], ["Ga", 0.4986, 0.8297, 0.617], ["O", 0.8516, 0.556, 0.8677], ["O", 0.1103, 0.017, 0.0471], ["O", 0.5259, 0.5416, 0.4525], ["O", 0.7733, 0.8592, 0.3965], ["Ga", 0.3087, 0.2259, 0.71], ["O", 0.8773, 0.2907, 0.4954], ["O", 0.7385, 0.0951, 0.5447], ["Ga", 0.4186, 0.4158, 0.5021], ["Ga", 0.3344, 0.4679, 0.1334], ["O", 0.7131, 0.0361, 0.8678], ["O", 0.3939, 0.5716, 0.7891], ["O", 0.2606, 0.7569, 0.0597], ["O", 0.0719, 0.6023, 0.0994], ["Ga", 0.6615, 0.527, 0.5437], ["Ga", 0.4301, 0.9712, 0.3396], ["O", 0.5609, 0.9377, 0.7197], ["O", 0.606, 0.5759, 0.9565], ["O", 0.6321, 0.3617, 0.556], ["O", 0.4651, 0.8647, 0.4624], ["O", 0.5312, 0.3977, 0.8241], ["Ga", 0.5844, 0.3107, 0.7022], ["O", 0.4322, 0.3434, 0.3509], ["O", 0.9343, 0.3925, 0.259], ["Ga", 0.831, 0.3996, 0.8812], ["O", 0.3678, 0.8642, 0.2281], ["Ga", 0.2302, 0.0427, 0.917], ["N", 0.9194, 0.6791, 0.6519], ["O", 0.3615, 0.7891, 0.6893], ["Ga", 0.1896, 0.0823, 0.1718], ["O", 0.6338, 0.7573, 0.5596], ["O", 0.525, 0.143, 0.9453], ["O", 0.7221, 0.3434, 0.9909], ["Ga", 0.5788, 0.3119, 0.2726], ["O", 0.1701, 0.2251, 0.6328], ["Ga", 0.268, 0.6255, 0.6986], ["O", 0.3591, 0.0987, 0.3969], ["N", 0.9954, 0.8427, 0.4452], ["Ga", 0.1463, 0.3661, 0.5378], ["N", 0.9687, 0.8468, 0.1959], ["O", 0.9898, 0.3452, 0.8832], ["Ga", 0.2011, 0.6119, 0.4594], ["O", 0.4124, 0.5973, 0.2058], ["O", 0.2554, 0.3422, 0.8196], ["N", 0.4387, 0.3724, 0.0421], ["O", 0.8026, 0.9097, 0.6421], ["N", 0.2189, 0.438, 0.2403], ["O", 0.1058, 0.1023, 0.8329], ["O", 0.7718, 0.3368, 0.7449], ["O", 0.031, 0.9126, 0.7062], ["Ga", 0.4288, 0.2011, 0.0683], ["Ga", 0.3019, 0.7154, 0.2169], ["Ga", 0.1016, 0.8455, 0.3162], ["Ga", 0.498, 0.0629, 0.8085], ["O", 0.2794, 0.5246, 0.9943], ["Ga", 0.8074, 0.5024, 0.2284], ["O", 0.037, 0.1548, 0.202], ["N", 0.0212, 0.4161, 0.6464], ["Ga", 0.762, 0.7478, 0.6694], ["O", 0.5188, 0.8494, 0.0237], ["O", 0.573, 0.2026, 0.1459], ["Hf", 0.0681, 0.5217, 0.258], ["Ga", 0.3701, 0.4327, 0.8918], ["Ga", 0.9505, 0.7127, 0.0975], ["O", 0.9284, 0.153, 0.7187], ["O", 0.3339, 0.037, 0.0426], ["Ga", 0.9771, 0.6362, 0.8023], ["O", 0.869, 0.0656, 0.3195], ["O", 0.5966, 0.1559, 0.7178]]}, "structure_after_r2scan": {"lattice_angstrom": [[11.484, -0.119, 0.261], [-0.119, 11.328, -0.123], [0.261, -0.123, 11.491]], "sites_fractional": [["Hf", 0.9693, 0.2447, 0.3333], ["O", 0.7507, 0.0369, 0.1248], ["N", 0.1402, 0.5876, 0.8139], ["O", 0.2029, 0.8834, 0.8522], ["O", 0.8051, 0.5381, 0.4786], ["O", 0.8999, 0.6205, 0.2813], ["O", 0.8306, 0.5924, 0.0804], ["Ga", 0.1094, 0.4199, 0.7927], ["N", 0.6379, 0.4611, 0.2068], ["Hf", 0.8741, 0.9869, 0.4833], ["O", 0.7453, 0.8025, 0.0579], ["N", 0.7005, 0.2359, 0.3309], ["N", 0.338, 0.0722, 0.7777], ["N", 0.2735, 0.4937, 0.5452], ["Ga", 0.8856, 0.7709, 0.3342], ["O", 0.3016, 0.1964, 0.1814], ["Ga", 0.616, 0.831, 0.4033], ["Ga", 0.3797, 0.886, 0.0665], ["Hf", 0.9388, 0.0244, 0.1254], ["Ga", 0.0403, 0.8882, 0.8719], ["O", 0.1719, 0.7087, 0.5904], ["Ga", 0.9068, 0.2919, 0.6527], ["Ga", 0.767, 0.9002, 0.9279], ["Ga", 0.0335, 0.7943, 0.5946], ["Ga", 0.192, 0.093, 0.4553], ["Hf", 0.6972, 0.1583, 0.0093], ["Ga", 0.6161, 0.8504, 0.1581], ["O", 0.0567, 0.5232, 0.4381], ["O", 0.7473, 0.768, 0.835], ["Ga", 0.1813, 0.6438, 0.971], ["Ga", 0.071, 0.0691, 0.6684], ["Ga", 0.7471, 0.656, 0.9601], ["O", 0.8803, 0.1715, 0.0097], ["O", 0.0209, 0.078, 0.5099], ["Ga", 0.6987, 0.0801, 0.2806], ["Ga", 0.5455, 0.5776, 0.2889], ["Ga", 0.9396, 0.5362, 0.5578], ["O", 0.6621, 0.5921, 0.6946], ["O", 0.615, 0.7236, 0.2752], ["O", 0.9987, 0.7397, 0.932], ["Ga", 0.7038, 0.0315, 0.6956], ["O", 0.1677, 0.9944, 0.3089], ["Ga", 0.2796, 0.921, 0.7044], ["N", 0.1768, 0.6946, 0.3159], ["Ga", 0.5521, 0.561, 0.8057], ["O", 0.1972, 0.9794, 0.5877], ["Ga", 0.2718, 0.3038, 0.3033], ["N", 0.1412, 0.2574, 0.4002], ["O", 0.9181, 0.9525, 0.9572], ["N", 0.5859, 0.9598, 0.29], ["Ga", 0.9738, 0.1821, 0.8809], ["Ga", 0.5902, 0.4332, 0.0425], ["O", 0.4278, 0.3075, 0.6254], ["Ga", 0.7259, 0.25, 0.4845], ["Ga", 0.5046, 0.8237, 0.6214], ["O", 0.8473, 0.5547, 0.8604], ["O", 0.1116, 0.0104, 0.0473], ["O", 0.5281, 0.5411, 0.4511], ["O", 0.7722, 0.8687, 0.3892], ["Ga", 0.3099, 0.2201, 0.7037], ["O", 0.8853, 0.2881, 0.4931], ["O", 0.7433, 0.101, 0.5473], ["Ga", 0.4176, 0.4167, 0.5034], ["Ga", 0.3327, 0.4693, 0.128], ["O", 0.7218, 0.0397, 0.8673], ["O", 0.3946, 0.5648, 0.7811], ["O", 0.2714, 0.7588, 0.0586], ["O", 0.0755, 0.6088, 0.0976], ["Ga", 0.6608, 0.5366, 0.5414], ["Ga", 0.4274, 0.9724, 0.3529], ["O", 0.5633, 0.9328, 0.7265], ["O", 0.6036, 0.5772, 0.9584], ["O", 0.6375, 0.3675, 0.5568], ["O", 0.466, 0.8652, 0.4725], ["O", 0.5317, 0.3972, 0.8243], ["Ga", 0.5871, 0.311, 0.6997], ["O", 0.4278, 0.3449, 0.3508], ["O", 0.9315, 0.3957, 0.2481], ["Ga", 0.8284, 0.3974, 0.8769], ["O", 0.3694, 0.8694, 0.2321], ["Ga", 0.2279, 0.0387, 0.9152], ["N", 0.9224, 0.6776, 0.6548], ["O", 0.3635, 0.7809, 0.6911], ["Ga", 0.1885, 0.0792, 0.1723], ["O", 0.6379, 0.7516, 0.5552], ["O", 0.5291, 0.1372, 0.9468], ["O", 0.7179, 0.3409, 0.9878], ["Ga", 0.5772, 0.312, 0.2742], ["O", 0.1804, 0.2125, 0.618], ["Ga", 0.27, 0.6234, 0.6941], ["O", 0.3507, 0.0968, 0.4136], ["N", 0.9899, 0.8375, 0.4469], ["Ga", 0.1475, 0.3621, 0.5369], ["N", 0.9683, 0.8475, 0.1981], ["O", 0.9866, 0.3487, 0.8845], ["Ga", 0.198, 0.6135, 0.4582], ["O", 0.4125, 0.5971, 0.2063], ["O", 0.251, 0.3381, 0.8148], ["N", 0.4342, 0.3682, 0.0378], ["O", 0.8004, 0.9099, 0.6363], ["N", 0.2138, 0.4374, 0.2351], ["O", 0.1068, 0.1049, 0.8365], ["O", 0.7728, 0.3326, 0.741], ["O", 0.0188, 0.9087, 0.7152], ["Ga", 0.4289, 0.198, 0.0685], ["Ga", 0.305, 0.718, 0.2154], ["Ga", 0.098, 0.8461, 0.315], ["Ga", 0.4947, 0.0625, 0.8094], ["O", 0.2832, 0.5247, 0.9905], ["Ga", 0.8042, 0.5012, 0.2157], ["O", 0.0414, 0.1602, 0.1935], ["N", 0.0247, 0.4128, 0.6472], ["Ga", 0.7657, 0.746, 0.6709], ["O", 0.53, 0.8648, 0.0297], ["O", 0.5698, 0.2026, 0.1475], ["Hf", 0.0698, 0.53, 0.2549], ["Ga", 0.369, 0.4264, 0.8859], ["Ga", 0.949, 0.7136, 0.0958], ["O", 0.9314, 0.1513, 0.7251], ["O", 0.3335, 0.0374, 0.0358], ["Ga", 0.979, 0.6357, 0.8012], ["O", 0.8724, 0.0765, 0.3201], ["O", 0.5939, 0.1548, 0.7163]]}, "run_times": ["r²SCAN and HSE06 on the channel's crystal in our DFT code (8 atoms): 118 s on 16 vCPUs (AMD EPYC).", "melt, quench and vibrations of the glass with PET-MAD, 6 runs (123 atoms): 2,699 to 3,093 s each on 4 vCPUs (AMD EPYC).", "r²SCAN relaxation of the glass in our DFT code, 6 runs (123 atoms): 178 to 800 s each on 16 vCPUs (AMD EPYC, Intel Xeon).", "levels of the glass in our DFT code, once with HSE06 and twice with dielectric-dependent PBE0, 6 runs (123 atoms): 485 to 1,873 s each on 16 vCPUs (AMD EPYC, Intel Xeon).", "melt and quench of the insulator on the channel with PET-MAD, 10 runs (277 atoms): 645 to 2,672 s each on 16 vCPUs (AMD EPYC, Intel Xeon).", "r²SCAN relaxation of the stack in our DFT code, 10 runs (277 atoms): 356 to 872 s each on 16 vCPUs (Intel Xeon)."]}